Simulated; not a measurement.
{"formula": "AgCuPSe4", "space_group": "I-4", "property": "relaxed structure and formation energy", "method": {"name": "r²SCAN+rVV10", "program": "dft", "known_error": "On compounds with a large volume per atom in our tests, it missed measured formation enthalpies by 0.06 eV per atom and volumes by 1.7% on average. Its competing phases and elements may have used any of our builds. Put on one zero, their energies agreed within 0.13 meV per atom in nine of ten, but about one magnetic run in fifty ended in another state."}, "notes": ["A learned potential took the relaxation's first steps, and DFT finished it. No distortion of lower symmetry was looked for, except any that an order of spins or orbitals brings, so the crystal may be unstable against one.", "The hull is built from a list of measured and predicted phases of these elements, in the same method. Most of those were relaxed by a learned potential and then loosely by DFT, which in a few left the potential's cell as it was.", "In our tests the cohesive energies of 22 transition metals missed by 0.4 eV per atom on average, and a compound carries its elements' errors in proportion.", "The states at the Fermi level are averaged over about 0.1 eV.", "The formation energy is relative to fcc Ag, fcc Cu, black P (measured enthalpies usually start from red P or else from white P, which lies higher) and trigonal Se.", "Our list of phases has no other structure of this formula, so none was compared."], "structure": {"cell": {"a": 6.094, "c": 9.164}, "sites": [["Ag", "2a", 0, 0, 0], ["Cu", "2b", 0, 0, 0.5], ["P", "2c", 0, 0.5, 0.25], ["Se", "8g", 0.2092, 0.2585, 0.3672]], "relaxed_in": "r²SCAN+rVV10", "before_relaxation": {"source": "a calculated one from the Alexandria database", "space_group": "I-4", "cell": {"a": 6.189, "c": 9.462}, "sites": [["Ag", "2a", 0, 0, 0], ["Cu", "2b", 0, 0, 0.5], ["P", "2c", 0, 0.5, 0.25], ["Se", "8g", 0.2056, 0.2623, 0.3691]]}}, "values": {"formation_energy_eV_per_atom": -0.107, "energy_above_hull_meV_per_atom": 45, "cohesive_energy_eV_per_atom": 3.2, "band_gap_eV": 0.0, "states_at_fermi_level_per_eV_per_atom": 0.88, "unenhanced_sommerfeld_coefficient_mJ_per_K2_per_mol_of_atoms": 2.07, "density_g_per_cm3": 5.06, "volume_Å3_per_atom": 24.31, "magnetic_order": "none", "dimensions_of_bonding": 3, "is_polar": false, "nearest_neighbours_Å": {"P–Se": 2.22, "Cu–Se": 2.36, "Ag–Se": 2.61}, "neighbours": {"Ag": "4 Se at 2.61 Å [AgSe₄ tetrahedron, angles 103 to 124°]", "Cu": "4 Se at 2.36 Å [CuSe₄ tetrahedron, angles 105 to 118°]", "P": "4 Se at 2.22 Å", "Se": "1 P at 2.22 Å, 1 Cu at 2.36 Å and 1 Ag at 2.61 Å"}, "lowest_mixture_of_other_formulas": [{"formula": "Cu2PSe4", "space_group": "I-42m", "share_of_atoms": 0.5, "formation_energy_eV_per_atom": -0.164, "structure_is_from": "OQMD"}, {"formula": "Ag2PSe3", "space_group": "P2_12_12_1", "share_of_atoms": 0.429, "formation_energy_eV_per_atom": -0.162, "structure_is_from": "the Materials Project"}, {"formula": "Se", "share_of_atoms": 0.071}], "energy_above_that_mixture_meV_per_atom": 45}, "notes_on_the_results": {"notes": ["Through its 4 Se, Ag shares corners with 4 Cu and 4 P. Through its 4 Se, Cu shares corners with 4 Ag and 4 P. Through its 4 Se, P shares corners with 4 Ag and 4 Cu.", "Weak moments appear on a coarse mesh of k-points, but not on the finest."]}, "run_times": {"relaxation_and_ground_state": ["The learned potential PET-MAD, first guess at the structure, which DFT may not use (7 atoms): 13 s on 4 vCPUs (AMD EPYC).", "r²SCAN+rVV10 single point, 6 runs (7 atoms): from 14 s (6×6×6 k-mesh, light settings) to 26 s (8×8×8 k-mesh) on 4 vCPUs (AMD EPYC), summing to 1.9 min.", "r²SCAN+rVV10 single point, 4 runs (spin-polarised): from 17 s (14 atoms, 100 k-points, light settings) to 31 s (14 atoms, 108 k-points, light settings) on 16 vCPUs (AMD EPYC), summing to 1.7 min.", "r²SCAN+rVV10 relaxation (7 atoms, 6×6×6 k-mesh, spin-polarised, 7 steps): 28 s on 16 vCPUs (AMD EPYC).", "r²SCAN+rVV10 single point with band energies (7 atoms, 300 k-points, bands at 209 k-points): 17 s on 16 vCPUs (AMD EPYC).", "Together these used 48 vCPU-minutes."]}}